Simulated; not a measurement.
{"property": "binding energies and charge levels of a defect pair", "host": "cubic BN", "formula": "BN", "space_group": "F-43m", "defect": "Mg on a site of B next to a vacancy of N", "symbol": "Mg_B–v_N", "method": "The defects' values and the gaps are calculated by DFT, and not measured. The main ones are the hybrid HSE06's, with PBE0's and r²SCAN's beside them where those were obtained. The program is the DFT code, a plane-wave PAW code, at 420 eV, with one mean-value k-point in each supercell. In every functional the cell is held at r²SCAN's lattice, and the host's sites and the distances between them are r²SCAN's. At each charge r²SCAN relaxed many starts in the small cell (sites, bonds made or broken, spins and random moves), and the best of those in the main cell. HSE06 then relaxed the best few at the charges that might be stable, with further starts where a carrier might settle on one atom. PBE0, whose gap is wider, relaxed HSE06's lowest states again. Charged cells have Kumagai and Oba's correction (Phys. Rev. B 89, 195205), by our own code, with the static permittivity. Band edges are the perfect crystal's in the same functional, a hybrid's from a coarse mesh plus r²SCAN's change to a fine one, and they aren't shifted to the measured gap. As a check of the size, r²SCAN's lowest structures were relaxed again in the large cell. There is no spin–orbit coupling, dispersion term or vibrational energy. Each run's spin is collinear and fixed. Open shells with no net spin were tried only on dangling bonds in a covalent crystal, or where some moments had turned over by themselves. Holes on separate anions were mostly tried only with parallel spins, so their net spin is undecided.", "known_error": "Against 60 measured levels of pairs, most of them in Si and none a deep one in an oxide, this method's HSE06 missed by 0.09 eV on average and by at most 0.42, so close levels or spins may be in the wrong order, and 14 of the 60 came out metastable or at or beyond a band's edge. Against 18 measured binding energies HSE06 missed by 0.21 eV on average and by at most 0.74, nearly always binding too strongly. Other functionals' values weren't checked against measurements. Levels in wide-gap oxides and nitrides are probably less sure, since they move with the share of exact exchange. The large cell moved about 95% of r²SCAN's levels and bindings by 0.09 eV or less, though it tends to move a layered host's further. Searching 61 defects again, with three times the random moves, found a lower state in HSE06 for 5 of them, by 0.2 to 0.5 eV, and at 7 of 183 stable charges.", "definitions": "The two parts are nearest neighbours of their kinds of site, and an interstitial lies beside its partner or on an atom beside it. A binding energy is the separate parts' energy less the pair's, so it's positive where they attract. At a fixed charge the parts share it in the cheapest way that their counted states allow, which may leave a hole (h⁺) or an electron (e⁻) to the crystal. At a given Fermi level each has its own stable charge, and electrons come and go at that level. A neutral defect is the lowest of its neutral state and its charged ones with their carriers given to the crystal, at the band's edge or self-trapped. Each charge has the lowest sites, shape and spin that were found for it, so a level may join states on unlike sites. Levels are thermodynamic. Stable charges, structures and unlabelled values are HSE06's. A level at or just beyond an edge is of a localised state, and may lie inside the real gap, above all where HSE06's is too narrow. Another functional's values are for the same charges, from its own valence band, and may lie outside its own gap. They're left out where no such state was obtained in it, or its lowest isn't counted. A state isn't counted if a carrier has over 30% of its weight spread on the far half of the atoms, so shallow, hydrogen-like levels are missing, and such a donor or acceptor shows as charged across the gap. Nor is one in which the host breaks down at an extreme charge, by joining its anions with more holes than the parts bring or by further atoms leaving their sites, though most that have a milder charge's shape do count, as do most pairs with v_O at +2. Such states weren't searched in full. A state's energy is its cell's less the perfect cell's, with its electrons exchanged at the valence band's top and no reservoir for its atoms. Its nearest atoms are in Å from its middle. An atom's moment is the spin in its share of the cell, which can be a neighbour's dangling bond's. A small v is a vacancy.", "notes_with_values_in_HSE06_unless_they_name_another_method": ["Some of these results are doubtful; see the notes after them."], "band_gap_eV": {"HSE06": 5.79, "PBE0": 6.56, "r2SCAN": 5.0}, "binding_energies": {"at_fixed_charge": [{"reaction": "Mg_B(0) + v_N(+2) → Mg_B–v_N(+2)", "binding_eV": {"HSE06": 3.74, "PBE0": 3.77, "r2SCAN": 3.39, "r2SCAN_in_the_large_cell": 3.33}}, {"reaction": "Mg_B(-1) + v_N(+2) → Mg_B–v_N(+1)", "binding_eV": {"HSE06": 3.72, "PBE0": 3.72, "r2SCAN": 3.74, "r2SCAN_in_the_large_cell": 3.69}}, {"reaction": "Mg_B(-1) + v_N(+1) → Mg_B–v_N(0)", "binding_eV": {"HSE06": 3.3, "PBE0": 3.3, "r2SCAN": 3.3, "r2SCAN_in_the_large_cell": 3.27}}, {"reaction": "Mg_B(-1) + v_N(0) → Mg_B–v_N(-1)", "binding_eV": {"HSE06": 3.36, "PBE0": 3.36, "r2SCAN": 3.34, "r2SCAN_in_the_large_cell": 3.3}}, {"reaction": "Mg_B(-1) + v_N(-1) → Mg_B–v_N(-2)", "binding_eV": {"HSE06": 2.37, "PBE0": 2.37, "r2SCAN": 2.43, "r2SCAN_in_the_large_cell": 2.37}}], "by_fermi_level_in_HSE06": [{"fermi_level": "the valence band's top", "reaction": "Mg_B(+1) + v_N(+3) + 2 e⁻ → Mg_B–v_N(+2)", "binding_eV": {"HSE06": 3.18}}, {"fermi_level": "mid-gap", "reaction": "Mg_B(-1) + v_N(+1) → Mg_B–v_N(0)", "binding_eV": {"HSE06": 3.3}}, {"fermi_level": "the conduction band's bottom", "reaction": "Mg_B(-1) + v_N(-1) → Mg_B–v_N(-2)", "binding_eV": {"HSE06": 2.37}}], "between_neutral_defects_in_HSE06": {"binding_eV": {"HSE06": 7.34}, "with_their_carriers_in_the_crystal": []}, "further_apart_in_r2SCAN": {"charge": 2, "about": "Some pairings beyond nearest neighbours, on the nearest pair's kinds of site, each relaxed once at its spin, with no search. A negative energy means that it's bound more strongly.", "pairings": [{"sites_apart_Å": 2.99, "energy_above_the_nearest_pair_eV": {"r2SCAN": 1.96}}]}}, "stable_charges_in_HSE06": [2, 1, 0, -1, -2], "charge_transition_levels": [{"transition": "(+2/+1)", "above_valence_band_eV": {"HSE06": 0.64, "PBE0": 1.01, "r2SCAN": 0.02, "r2SCAN_in_the_large_cell": -0.02}, "below_conduction_band_in_HSE06_eV": 5.16}, {"transition": "(+1/0)", "above_valence_band_eV": {"HSE06": 1.06, "PBE0": 1.44, "r2SCAN": 0.55, "r2SCAN_in_the_large_cell": 0.52}, "below_conduction_band_in_HSE06_eV": 4.73}, {"transition": "(0/-1)", "above_valence_band_eV": {"HSE06": 4.6, "PBE0": 4.97, "r2SCAN": 3.95, "r2SCAN_in_the_large_cell": 3.95}, "below_conduction_band_in_HSE06_eV": 1.19}, {"transition": "(-1/-2)", "above_valence_band_eV": {"HSE06": 5.7, "PBE0": 6.07, "r2SCAN": 5.09, "r2SCAN_in_the_large_cell": 5.08}, "below_conduction_band_in_HSE06_eV": 0.1}], "parts_alone": {"Mg_B": {"stable_charges_in_HSE06": [1, 0, -1], "charge_transition_levels": [{"transition": "(+1/0)", "above_valence_band_eV": {"HSE06": 0.07, "PBE0": 0.39, "r2SCAN": -0.09, "r2SCAN_in_the_large_cell": -0.07}, "below_conduction_band_in_HSE06_eV": 5.72}, {"transition": "(0/-1)", "above_valence_band_eV": {"HSE06": 0.62, "PBE0": 0.96, "r2SCAN": 0.38, "r2SCAN_in_the_large_cell": 0.35}, "below_conduction_band_in_HSE06_eV": 5.18}]}, "v_N": {"stable_charges_in_HSE06": [3, 2, 1, 0, -1], "charge_transition_levels": [{"transition": "(+3/+2)", "above_valence_band_eV": {"HSE06": 0.49, "PBE0": 0.87, "r2SCAN": -0.15, "r2SCAN_in_the_large_cell": -0.16}, "below_conduction_band_in_HSE06_eV": 5.31}, {"transition": "(+2/+1)", "above_valence_band_eV": {"HSE06": 0.64, "PBE0": 1.02, "r2SCAN": 0.11, "r2SCAN_in_the_large_cell": 0.1}, "below_conduction_band_in_HSE06_eV": 5.15}, {"transition": "(+1/0)", "above_valence_band_eV": {"HSE06": 4.66, "PBE0": 5.03, "r2SCAN": 3.99, "r2SCAN_in_the_large_cell": 3.98}, "below_conduction_band_in_HSE06_eV": 1.14}, {"transition": "(0/-1)", "above_valence_band_eV": {"HSE06": 4.71, "PBE0": 5.09, "r2SCAN": 4.18, "r2SCAN_in_the_large_cell": 4.16}, "below_conduction_band_in_HSE06_eV": 1.08}], "levels_at_or_just_beyond_an_edge_in_HSE06": [{"transition": "(-1/-3)", "above_valence_band_eV": {"HSE06": 5.92, "PBE0": 6.3, "r2SCAN": 5.24}, "below_conduction_band_in_HSE06_eV": -0.13, "below_conduction_band_in_PBE0_eV": 0.26}]}}, "states": [{"method": "HSE06", "charge": 3, "stable_for_fermi_levels_eV": null, "net_spin_μB": 1, "structure": "One Mg lies 0.47 Å from a 4-fold site of B, with 3 N at 1.92 to 1.99 Å. A 4-fold site of N is empty, 1.10 Å from the Mg. Its largest moments, in μB, are 0.42 on N.", "energy_eV": {"HSE06": -1376.906}, "of_which_Kumagai_Oba_correction_eV": 2.033}, {"method": "HSE06", "charge": 2, "stable_for_fermi_levels_eV": [0.0, 0.64], "net_spin_μB": 0, "structure": "One Mg lies 0.39 Å from a 4-fold site of B, with 3 N at 1.90 Å. A 4-fold site of N is empty, 1.17 Å from the Mg.", "energy_eV": {"HSE06": -1377.743}, "of_which_Kumagai_Oba_correction_eV": 0.909, "nearest_atoms": ["Mg -0.34 -0.34 -0.34", "N -1.56 0.46 -1.56", "N 0.46 -1.56 -1.56", "N -1.56 -1.56 0.46", "B 1.47 -0.80 1.47", "B -0.80 1.47 1.47", "B 1.47 1.47 -0.80"]}, {"method": "HSE06", "charge": 1, "stable_for_fermi_levels_eV": [0.64, 1.06], "net_spin_μB": 1, "structure": "One Mg lies 0.41 Å from a 4-fold site of B, with 3 N at 1.91 Å. A 4-fold site of N is empty, 1.16 Å from the Mg. Its largest moments, in μB, are 0.17 on B, 0.17 on B, 0.16 on Mg and 0.16 on B.", "energy_eV": {"HSE06": -1377.106}, "of_which_Kumagai_Oba_correction_eV": 0.219, "nearest_atoms": ["Mg -0.33 0.33 0.33", "B -0.72 -1.40 -1.40", "B 1.40 -1.40 0.72", "B 1.40 0.72 -1.40", "N 0.45 1.56 1.56", "N -1.56 1.56 -0.45", "N -1.56 -0.45 1.56"]}, {"method": "HSE06", "charge": 0, "stable_for_fermi_levels_eV": [1.06, 4.6], "net_spin_μB": 0, "structure": "One Mg lies 0.40 Å from a 4-fold site of B, with 3 N at 1.91 Å and 3 B at 2.37 Å. A 4-fold site of N is empty, 1.17 Å from the Mg.", "energy_eV": {"HSE06": -1376.043}, "of_which_Kumagai_Oba_correction_eV": 0, "nearest_atoms": ["Mg -0.34 0.34 0.34", "B 1.33 0.61 -1.33", "B -0.61 -1.33 -1.33", "B 1.33 -1.33 0.61", "N 0.45 1.57 1.57", "N -1.57 -0.44 1.57", "N -1.57 1.57 -0.45"]}, {"method": "HSE06", "charge": -1, "stable_for_fermi_levels_eV": [4.6, 5.7], "net_spin_μB": 1, "structure": "One Mg lies 0.46 Å from a 4-fold site of B, with 3 N at 1.92 to 1.95 Å and 3 B at 2.27 to 2.29 Å. A 4-fold site of N is empty, 1.10 Å from the Mg. Its largest moments, in μB, are 0.51 on B.", "energy_eV": {"HSE06": -1371.443}, "of_which_Kumagai_Oba_correction_eV": 0.267, "nearest_atoms": ["Mg -0.31 0.33 0.31", "B -0.57 -1.35 -1.19", "B 1.19 -1.35 0.57", "B 1.29 0.68 -1.29", "N 0.42 1.57 1.58", "N -1.58 1.57 -0.42", "N -1.58 -0.44 1.58"]}, {"method": "HSE06", "charge": -2, "stable_for_fermi_levels_eV": [5.7, 5.79], "net_spin_μB": 0, "structure": "One Mg lies 0.37 Å from a 4-fold site of B, with 3 N at 1.90 Å and 3 B at 2.04 to 2.32 Å. A 4-fold site of N is empty, 1.19 Å from the Mg. Of the host's other atoms, these have drawn together: B–B from 2.55 to 1.87 Å and B–B from 2.55 to 1.87 Å. Of the host's other atoms, these have drawn apart: N–B from 1.56 to 2.18 Å and N–B from 1.56 to 2.16 Å.", "energy_eV": {"HSE06": -1365.744}, "of_which_Kumagai_Oba_correction_eV": 1.01, "nearest_atoms": ["Mg -0.35 0.34 0.34", "B 0.19 -1.04 -1.05", "B 1.17 -1.41 0.50", "B 1.17 0.50 -1.41", "N 0.45 1.56 1.56", "N -1.55 1.58 -0.46", "N -1.55 -0.46 1.58"], "next_state_found": {"method": "HSE06", "higher_by_eV": {"HSE06": 0.09}, "net_spin_μB": 2, "structure": "One Mg lies 0.55 Å from a 4-fold site of B, with 3 N at 1.97 Å and 3 B at 2.20 Å. A 4-fold site of N is empty, 1.01 Å from the Mg. Its largest moments, in μB, are 0.44 on B, 0.44 on B, 0.43 on B and 0.19 on Mg."}}, {"method": "HSE06", "charge": -3, "stable_for_fermi_levels_eV": null, "net_spin_μB": 1, "structure": "One Mg lies 0.51 Å from a 4-fold site of B, with 3 N at 1.94 to 1.97 Å and 3 B at 2.21 to 2.25 Å. A 4-fold site of N is empty, 1.06 Å from the Mg. Of the host's other atoms, these have drawn together: B–B from 2.55 to 1.59 Å. Of the host's other atoms, these have drawn apart: B–N from 1.56 to 2.28 Å and N–B from 1.56 to 2.28 Å. Its largest moments, in μB, are 0.35 on B, 0.11 on B and 0.11 on B.", "energy_eV": {"HSE06": -1358.833}, "of_which_Kumagai_Oba_correction_eV": 2.233}], "search": {"charges_tried": [-4, -3, -2, -1, 0, 1, 2, 3, 4], "r2SCAN_relaxations_in_the_small_cell": 346, "r2SCAN_relaxations_in_the_main_cell": 34, "HSE06_relaxations": 12}, "host_crystal": {"lattice": "relaxed in r²SCAN", "primitive_cell_Å": ["1.8048 -1.8048 0.0000", "-1.8048 0.0000 -1.8048", "1.8048 1.8048 0.0000"], "atoms_Å": ["B 0.0000 0.0000 0.0000", "N 0.9024 -0.9024 -0.9024"], "static_permittivity_in_r2SCAN_xx_yy_zz": [6.9, 6.9, 6.9], "supercells": {"small": {"atoms": 96, "nearest_image_Å": 8.8}, "main": {"atoms": 216, "nearest_image_Å": 10.8, "matrix": [[-3, 0, 3], [-3, 0, -3], [-3, -6, -3]], "k_point": [0.23, -0.23, -0.25]}, "large": {"atoms": 512, "nearest_image_Å": 14.4}}}, "notes_on_the_results": {"notes_with_values_in_HSE06_unless_they_name_another_method": ["Mg_B–v_N(-2) has another spin within 0.1 eV, so its spin is undecided.", "v_N(-3) is metastable: in r²SCAN the same atoms are 3.29 eV lower as another defect, which isn't counted and wasn't itself searched. There: One B lies on a 4-fold site of N, with 3 B at 1.60 Å. A 4-fold site of B is empty, 1.56 Å from the B.", "v_N(-3) has no site that counts as empty, since an atom has moved to within 1 Å of the vacancy's.", "In r²SCAN, at some Fermi levels, the atoms of v_N are lower as another defect of charge -3, which isn't counted. There: One B lies on a 4-fold site of N, with 3 B at 1.60 Å. A 4-fold site of B is empty, 1.56 Å from the B."]}, "run_times": ["search of many r²SCAN relaxations, four at a time, in the small cell, 14 runs (95 to 96 atoms): 253 to 636 s each on 16 vCPUs (AMD EPYC, Intel Xeon).", "r²SCAN relaxation, in the main cell, 36 runs: 24 to 233 s each on 8 vCPUs (AMD EPYC, Intel Xeon).", "HSE06 band edges, in the primitive cell (2 atoms): 5 s on 32 vCPUs (AMD EPYC).", "r²SCAN band edges, in the primitive cell, 2 runs (2 atoms): 6 to 28 s each on 32 vCPUs (AMD EPYC).", "HSE06 relaxation, in the main cell, 13 runs: 4 to 17 s each on one H100.", "r²SCAN relaxation, in the large cell, 6 runs: 4 to 9 s each on one H100.", "PBE0 relaxation, in the main cell, 6 runs: 4 to 7 s each on one H100.", "PBE0 band edges, in the primitive cell (2 atoms): 5 s on 32 vCPUs (AMD EPYC)."]}